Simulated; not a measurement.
{"series": "Ions by the loss of iPr from MH(iPr)2, in the gas", "what_changes": "the central atom, M", "about": "These values are gathered from the members' own records, and the series may have further members that aren't given here. A pair of members is compared in the methods that have both. The methods disagree on it if two put it in opposite orders, each by more than any stated margin, and it's otherwise too close to tell if one is within that margin. Signs are counted likewise. A percentage is null where the mean size is within the margin. Agreement between methods doesn't show that they're right.", "quantities": [{"quantity": "the threshold at 0 K of dissociative attachment, with the electron on what is lost, in eV", "methods_and_checks": ["A threshold is the least energy that an electron has to bring for the parts at rest, with no barrier or resonance calculated, and a negative one means that the step gives out energy. Single points in PySCF, in a triple-zeta basis with diffuse functions (quadruple zeta for CCSD(T)), on ωB97X-D3(BJ) structures, with a shared spin–orbit shift and, unless the value is vertical, zero-point energy. A member may never have been made. Each ion has the lowest form that any start reached. Other isomers weren't searched for, and may lie lower. Thresholds of attachment aren't checked against measurements."], "members": [{"member": "e⁻ + ScH(iPr)2 → ScH(iPr) + iPr⁻", "note": "ScH(iPr)2 has 4 further Sc–H contacts at a bonding distance (2.27, 2.30 Å).", "ωB97M-V": 2.95, "PBE0-D3(BJ)": 2.99, "r²SCAN-D4": 2.97, "B2GP-PLYP-D3(BJ)": 3.05, "CCSD(T)": 3.07}, {"member": "e⁻ + LaH(iPr)2 → LaH(iPr) + iPr⁻", "note": "LaH(iPr)2 has 2 further La–C contacts at a bonding distance (2.90 Å) and 4 further La–H contacts at a bonding distance (2.50, 2.70 Å). LaH(iPr) has 2 further La–C contacts at a bonding distance (2.95 Å) and 2 further La–H contacts at a bonding distance (2.60, 2.61 Å).", "ωB97M-V": 2.87, "PBE0-D3(BJ)": 2.81, "r²SCAN-D4": 2.72, "B2GP-PLYP-D3(BJ)": 2.86, "CCSD(T)": 2.75}, {"member": "e⁻ + BH(iPr)2 → BH(iPr) + iPr⁻", "ωB97M-V": 4.48, "PBE0-D3(BJ)": 4.37, "r²SCAN-D4": 4.19, "B2GP-PLYP-D3(BJ)": 4.4, "CCSD(T)": 4.4}, {"member": "e⁻ + SbH(iPr)2 → SbH(iPr) + iPr⁻", "ωB97M-V": 2.46, "PBE0-D3(BJ)": 2.49, "r²SCAN-D4": 2.34, "B2GP-PLYP-D3(BJ)": 2.5, "CCSD(T)": 2.44}], "agreement": {"margin": 0.05, "all methods": {"on_each_member's_sign": {"agree": 4, "disagree": 0}, "on_each_pair's_order": {"agree": 6, "disagree": 0}}, "PBE0-D3(BJ) against ωB97M-V": {"on_each_member's_sign": {"agree": 4, "disagree": 0}, "on_each_pair's_order": {"agree": 6, "disagree": 0}, "mean_difference": -0.025, "mean_absolute_difference_as_percent_of_the_mean_size": 1.9, "mean_absolute_difference_in_changes_between_members_as_percent_of_their_mean_size": 8.8}, "r²SCAN-D4 against ωB97M-V": {"on_each_member's_sign": {"agree": 4, "disagree": 0}, "on_each_pair's_order": {"agree": 6, "disagree": 0}, "mean_difference": -0.135, "mean_absolute_difference_as_percent_of_the_mean_size": 4.5, "mean_absolute_difference_in_changes_between_members_as_percent_of_their_mean_size": 15.6}, "B2GP-PLYP-D3(BJ) against ωB97M-V": {"on_each_member's_sign": {"agree": 4, "disagree": 0}, "on_each_pair's_order": {"agree": 6, "disagree": 0}, "mean_difference": 0.0125, "mean_absolute_difference_as_percent_of_the_mean_size": 1.8, "mean_absolute_difference_in_changes_between_members_as_percent_of_their_mean_size": 9.6}, "CCSD(T) against ωB97M-V": {"on_each_member's_sign": {"agree": 4, "disagree": 0}, "on_each_pair's_order": {"agree": 6, "disagree": 0}, "mean_difference": -0.025, "mean_absolute_difference_as_percent_of_the_mean_size": 2.7, "mean_absolute_difference_in_changes_between_members_as_percent_of_their_mean_size": 12.7}}}, {"quantity": "the threshold at 0 K of dissociative ionisation, in eV", "methods_and_checks": ["A threshold is the least energy that an electron has to bring for the parts at rest, with no barrier or resonance calculated, and a negative one means that the step gives out energy. Single points in PySCF, in a triple-zeta basis with diffuse functions (quadruple zeta for CCSD(T)), on ωB97X-D3(BJ) structures, with a shared spin–orbit shift and, unless the value is vertical, zero-point energy. A member may never have been made. Each ion has the lowest form that any start reached. Other isomers weren't searched for, and may lie lower. The check that follows covers only the members that are marked as within it. On 16 measured thresholds of dissociative ionisation (of halomethanes, three hydrides and three carbonyls), ωB97M-V is off by a mean of 0.25 eV (2.1%), which passes the limit of 3% that was set beforehand, as do its trends."], "members": [{"member": "e⁻ + ScH(iPr)2 → ScH(iPr)⁺ + iPr + 2 e⁻", "note": "ScH(iPr)2 has 4 further Sc–H contacts at a bonding distance (2.27, 2.30 Å).", "ωB97M-V": 8.26, "PBE0-D3(BJ)": 8.21, "r²SCAN-D4": 8.14, "B2GP-PLYP-D3(BJ)": 8.32, "CCSD(T)": 8.5}, {"member": "e⁻ + LaH(iPr)2 → LaH(iPr)⁺ + iPr + 2 e⁻", "note": "LaH(iPr)2 has 2 further La–C contacts at a bonding distance (2.90 Å) and 4 further La–H contacts at a bonding distance (2.50, 2.70 Å).", "ωB97M-V": 7.45, "PBE0-D3(BJ)": 7.35, "r²SCAN-D4": 7.26, "B2GP-PLYP-D3(BJ)": 7.47, "CCSD(T)": 7.5}, {"member": "e⁻ + BH(iPr)2 → BH(iPr)⁺ (rearranged) + iPr + 2 e⁻", "note": "BH(iPr)⁺ has 1 new B–C contact at a bonding distance (1.75 Å). So this value isn't comparable with an intact ion's.", "ωB97M-V": 10.66, "PBE0-D3(BJ)": 10.59, "r²SCAN-D4": 10.4, "B2GP-PLYP-D3(BJ)": 10.67, "CCSD(T)": 10.84}, {"member": "e⁻ + SbH(iPr)2 → SbH(iPr)⁺ (rearranged) + iPr + 2 e⁻", "note": "SbH(iPr)⁺ has 1 new Sb–C contact at a bonding distance (2.47 Å). So this value isn't comparable with an intact ion's.", "ωB97M-V": 9.76, "PBE0-D3(BJ)": 9.66, "r²SCAN-D4": 9.56, "B2GP-PLYP-D3(BJ)": 9.76, "CCSD(T)": 9.85}], "agreement": {"margin": 0.05, "all methods": {"on_each_member's_sign": {"agree": 4, "disagree": 0}, "on_each_pair's_order": {"agree": 6, "disagree": 0}}, "PBE0-D3(BJ) against ωB97M-V": {"on_each_member's_sign": {"agree": 4, "disagree": 0}, "on_each_pair's_order": {"agree": 6, "disagree": 0}, "mean_difference": -0.08, "mean_absolute_difference_as_percent_of_the_mean_size": 0.9, "mean_absolute_difference_in_changes_between_members_as_percent_of_their_mean_size": 1.6}, "r²SCAN-D4 against ωB97M-V": {"on_each_member's_sign": {"agree": 4, "disagree": 0}, "on_each_pair's_order": {"agree": 6, "disagree": 0}, "mean_difference": -0.192, "mean_absolute_difference_as_percent_of_the_mean_size": 2.1, "mean_absolute_difference_in_changes_between_members_as_percent_of_their_mean_size": 3.9}, "B2GP-PLYP-D3(BJ) against ωB97M-V": {"on_each_member's_sign": {"agree": 4, "disagree": 0}, "on_each_pair's_order": {"agree": 6, "disagree": 0}, "mean_difference": 0.0225, "mean_absolute_difference_as_percent_of_the_mean_size": 0.2, "mean_absolute_difference_in_changes_between_members_as_percent_of_their_mean_size": 1.7}, "CCSD(T) against ωB97M-V": {"on_each_member's_sign": {"agree": 4, "disagree": 0}, "on_each_pair's_order": {"agree": 6, "disagree": 0}, "mean_difference": 0.14, "mean_absolute_difference_as_percent_of_the_mean_size": 1.5, "mean_absolute_difference_in_changes_between_members_as_percent_of_their_mean_size": 5.9}}}, {"quantity": "the threshold at 0 K of dissociative attachment, with the electron on what remains, in eV", "methods_and_checks": ["A threshold is the least energy that an electron has to bring for the parts at rest, with no barrier or resonance calculated, and a negative one means that the step gives out energy. Single points in PySCF, in a triple-zeta basis with diffuse functions (quadruple zeta for CCSD(T)), on ωB97X-D3(BJ) structures, with a shared spin–orbit shift and, unless the value is vertical, zero-point energy. A member may never have been made. Each ion has the lowest form that any start reached. Other isomers weren't searched for, and may lie lower. Thresholds of attachment aren't checked against measurements."], "members": [{"member": "e⁻ + ScH(iPr)2 → ScH(iPr)⁻ + iPr", "note": "ScH(iPr)2 has 4 further Sc–H contacts at a bonding distance (2.27, 2.30 Å). In ωB97M-V, ScH(iPr)⁻ is a mixture of spins (⟨S²⟩ is 0.22, against 0.00 for a pure singlet), and no energy is corrected for that.", "ωB97M-V": 2.06, "PBE0-D3(BJ)": 1.96, "r²SCAN-D4": 1.9, "B2GP-PLYP-D3(BJ)": 2.17, "CCSD(T)": 2.08}, {"member": "e⁻ + LaH(iPr)2 → LaH(iPr)⁻ (rearranged) + iPr", "note": "LaH(iPr)2 has 2 further La–C contacts at a bonding distance (2.90 Å) and 4 further La–H contacts at a bonding distance (2.50, 2.70 Å). LaH(iPr)⁻ has 2 stretched or broken La–H bonds (3.55, 3.73 Å). So this value isn't comparable with an intact ion's. In the reference determinant of CCSD(T), LaH(iPr)⁻ is a mixture of spins (⟨S²⟩ is 0.45, against 0.00 for a pure singlet), which makes CCSD(T) less sure.", "ωB97M-V": 2.02, "PBE0-D3(BJ)": 1.83, "r²SCAN-D4": 1.71, "B2GP-PLYP-D3(BJ)": 1.94, "CCSD(T)": 1.8}, {"member": "e⁻ + BH(iPr)2 → BH(iPr)⁻ + iPr", "note": "The methods disagree on the spin of BH(iPr)⁻: the triplet is lower in PBE0-D3(BJ) and r²SCAN-D4, by up to 0.10 eV. The relaxed BH(iPr)⁻ is taken as the singlet in every method.", "ωB97M-V": 3.96, "PBE0-D3(BJ)": 3.94, "r²SCAN-D4": 3.61, "B2GP-PLYP-D3(BJ)": 4.0, "CCSD(T)": 3.91}, {"member": "e⁻ + SbH(iPr)2 → SbH(iPr)⁻ + iPr", "ωB97M-V": 0.99, "PBE0-D3(BJ)": 0.95, "r²SCAN-D4": 0.79, "B2GP-PLYP-D3(BJ)": 1.03, "CCSD(T)": 0.99}], "agreement": {"margin": 0.05, "all methods": {"on_each_member's_sign": {"agree": 4, "disagree": 0}, "on_each_pair's_order": {"agree": 5, "disagree": 0, "too_close_to_tell": 1}}, "PBE0-D3(BJ) against ωB97M-V": {"on_each_member's_sign": {"agree": 4, "disagree": 0}, "on_each_pair's_order": {"agree": 5, "disagree": 0, "too_close_to_tell": 1}, "mean_difference": -0.0875, "mean_absolute_difference_as_percent_of_the_mean_size": 3.9, "mean_absolute_difference_in_changes_between_members_as_percent_of_their_mean_size": 6.4}, "r²SCAN-D4 against ωB97M-V": {"on_each_member's_sign": {"agree": 4, "disagree": 0}, "on_each_pair's_order": {"agree": 5, "disagree": 0, "too_close_to_tell": 1}, "mean_difference": -0.255, "mean_absolute_difference_as_percent_of_the_mean_size": 11.3, "mean_absolute_difference_in_changes_between_members_as_percent_of_their_mean_size": 7.6}, "B2GP-PLYP-D3(BJ) against ωB97M-V": {"on_each_member's_sign": {"agree": 4, "disagree": 0}, "on_each_pair's_order": {"agree": 5, "disagree": 0, "too_close_to_tell": 1}, "mean_difference": 0.0275, "mean_absolute_difference_as_percent_of_the_mean_size": 3.0, "mean_absolute_difference_in_changes_between_members_as_percent_of_their_mean_size": 6.4}, "CCSD(T) against ωB97M-V": {"on_each_member's_sign": {"agree": 4, "disagree": 0}, "on_each_pair's_order": {"agree": 5, "disagree": 0, "too_close_to_tell": 1}, "mean_difference": -0.0625, "mean_absolute_difference_as_percent_of_the_mean_size": 3.2, "mean_absolute_difference_in_changes_between_members_as_percent_of_their_mean_size": 8.6}}}]}